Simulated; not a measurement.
{"formula": "Na2SiN2", "space_group": "Pbcn", "property": "relaxed structure and formation energy", "method": {"name": "r²SCAN", "program": "dft", "known_error": "On compounds other than oxides and halides in our tests, it missed measured formation enthalpies by 0.06 eV per atom and volumes by 1.6% on average. Its competing phases and elements may have used any of our builds. Put on one zero, their energies agreed within 0.13 meV per atom in nine of ten, but about one magnetic run in fifty ended in another state."}, "notes": ["A learned potential took the relaxation's first steps, and DFT finished it. No distortion of lower symmetry was looked for, except any that an order of spins or orbitals brings, so the crystal may be unstable against one.", "The hull is built from a list of measured and predicted phases of these elements, in the same method. Most of those were relaxed by a learned potential and then loosely by DFT, which in a few left the potential's cell as it was.", "The formation energy is relative to bcc Na, diamond Si and N₂ molecules.", "Our list of phases has no other structure of this formula, so none was compared.", "The gap in r²SCAN is typically 20 to 30% too narrow, by our tests."], "values": {"formation_energy_eV_per_atom": -0.775, "energy_above_hull_meV_per_atom": 0, "cohesive_energy_eV_per_atom": 4.05, "band_gap_eV": 2.84, "gap_is_direct": false, "least_direct_gap_eV": 2.97, "density_g_per_cm3": 2.74, "volume_Å3_per_atom": 12.4, "magnetic_order": "none", "dimensions_of_bonding": 3, "is_polar": false, "nearest_neighbours_Å": {"Si–N": 1.76, "Na–N": 2.38}, "neighbours": {"Na": "5 N (4 at 2.38 to 2.62 and 1 at 2.95 Å), 2 Na at 2.71 Å and 2 Si at 2.79 and 2.92 Å [1 more N at 3.14 Å]", "Si": "4 N (2 at 1.76 and 2 at 1.78 Å) and 2 Si at 2.41 Å [SiN₄ tetrahedron, angles 94 to 121°]", "N": "2 Si at 1.76 and 1.78 Å (86° apart) and 5 Na (4 at 2.38 to 2.62 and 1 at 2.95 Å)"}, "lowest_mixture_of_other_formulas": [{"formula": "NaSi2N3", "space_group": "Cmc2_1", "share_of_atoms": 0.6, "formation_energy_eV_per_atom": -1.218, "structure_is_from": "the Materials Project"}, {"formula": "Na", "share_of_atoms": 0.25}, {"formula": "NaN2", "space_group": "P4/mmm", "share_of_atoms": 0.15, "formation_energy_eV_per_atom": -0.142, "structure_is_from": "OQMD"}], "energy_above_that_mixture_meV_per_atom": -23}, "structure": {"cell": {"a": 9.374, "b": 5.479, "c": 4.826}, "sites": [["Na", "8d", 0.1572, 0.113, 0.0438], ["Si", "4c", 0, 0.5058, 0.25], ["N", "8d", 0.0925, 0.3254, 0.4971]], "relaxed_in": "r²SCAN", "before_relaxation": {"source": "a calculated one from the Alexandria database", "space_group": "Pbcn", "cell": {"a": 9.447, "b": 5.555, "c": 4.89}, "sites": [["Na", "8d", 0.1578, 0.1112, 0.0553], ["Si", "4c", 0, 0.507, 0.25], ["N", "8d", 0.0921, 0.3262, 0.4966]]}}, "notes_on_the_results": {"notes": ["Through its 5 N, Na shares edges with 7 Na and 2 Si, and corners with 6 Na (Na–N–Na 84 to 162°) and 6 Si. Through its 4 N, Si shares edges with 4 Na and 2 Si, and corners with 12 Na.", "The relaxed crystal is itself among the listed phases, one from Alexandria.", "No moments survive from a start with parallel spins.", "The band gap is indirect, from a point near k = (0, 0.44, 0) to Γ. The least direct gap lies at Γ. Here k is in the reciprocal axes of the conventional cell."]}, "run_times": {"relaxation_and_ground_state": ["The learned potential PET-MAD, first guess at the structure, which DFT may not use (20 atoms): 17 s on 4 vCPUs (AMD EPYC).", "r²SCAN single point, 2 runs (20 atoms): 22 s (150 k-points) and 23 s (48 k-points, spin-polarised) on 4 vCPUs (Intel Xeon).", "r²SCAN relaxation (20 atoms, 48 k-points, 6 steps): 13 s on 16 vCPUs (Intel Xeon).", "r²SCAN single point with band energies (20 atoms, 48 k-points, bands at 71 k-points): 4 s on 16 vCPUs (AMD EPYC).", "r²SCAN single point with band energies, 2 runs (20 atoms, 48 k-points): 16 s (bands at 8 k-points) and 16 s (bands at 7 k-points) on 4 vCPUs (Intel Xeon).", "Together these used 11 vCPU-minutes."]}}